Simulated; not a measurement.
{"series": "Core levels of the products of the adsorption of AlMeCl2 on the close-packed faces of bare metals", "what_changes": "the metal", "about": "These values are gathered from the members' own records, and the series may have further members that aren't given here. A pair of members is compared in the methods that have both. The methods disagree on it if two put it in opposite orders, each by more than any stated margin, and it's otherwise too close to tell if one is within that margin. Signs are counted likewise. A percentage is null where the mean size is within the margin. Agreement between methods doesn't show that they're right.", "quantities": [{"quantity": "Al 2p3/2 binding energy from the Fermi level, in eV", "methods_and_checks": ["Plane-wave PAW DFT in VASP 6.6.1, as the difference of total energies with and without a core hole, corrected on a surface for the hole's periodic images. Each functional takes the same structure, which r²SCAN+rVV10 in our DFT code relaxed, mostly from a learned potential's proposal. Each element's binding energies are tied to one measured line, so the functionals' agreement on their size shows little, and it's their changes between members that test them. The runs have a frozen core, and on our test molecules r²SCAN's 2p shifts of Al, Si, P and S were on average 6 to 7% larger than all-electron PySCF's, by up to 0.6 eV, and some metals' were off by as large a share or more. A small shift whose initial- and final-state parts nearly cancel can be off by a larger one. A member with unlike atoms of an element gives the sort that its note names. Unless the quantity names an element, that atom can be of another element from one member to the next, as the one that binds comes first. Outside metals each face has its own zero, its vacuum level, so a change of binding energy between faces includes that of their potentials, and spectra wouldn't show it as it stands. Members can differ in their site and coverage, and their own records have the known errors."], "members": [{"member": "bare Co(0001)", "note": "2p3/2 of Al in CH3Al, bonded to C, and to 3 Co of the surface; its sort is unchecked against measurements", "r²SCAN": 72.5, "RPBE": 72.5, "PBEsol": 72.53}, {"member": "bare Mo(110)", "note": "2p3/2 of Al in CH3Al, bonded to C, and to 4 Mo of the surface; its sort is unchecked against measurements", "r²SCAN": 71.93, "RPBE": 72.04, "PBEsol": 72.09}, {"member": "bare Ru(0001)", "note": "2p3/2 of Al in CH3AlCl, bonded to C and Cl, and to 3 Ru of the surface; its sort is unchecked against measurements", "r²SCAN": 72.42, "RPBE": 72.48, "PBEsol": 72.47}], "agreement": {"margin": 0.1, "all methods": {"on_each_member's_sign": {"agree": 3, "disagree": 0}, "on_each_pair's_order": {"agree": 2, "disagree": 0, "too_close_to_tell": 1}}, "RPBE against r²SCAN": {"on_each_member's_sign": {"agree": 3, "disagree": 0}, "on_each_pair's_order": {"agree": 2, "disagree": 0, "too_close_to_tell": 1}, "mean_difference": 0.0567, "mean_absolute_difference_as_percent_of_the_mean_size": 0.1, "mean_absolute_difference_in_changes_between_members_as_percent_of_their_mean_size": 19.3}, "PBEsol against r²SCAN": {"on_each_member's_sign": {"agree": 3, "disagree": 0}, "on_each_pair's_order": {"agree": 2, "disagree": 0, "too_close_to_tell": 1}, "mean_difference": 0.08, "mean_absolute_difference_as_percent_of_the_mean_size": 0.1, "mean_absolute_difference_in_changes_between_members_as_percent_of_their_mean_size": 22.8}}}, {"quantity": "shift from free AlMeCl2's Al bonded to C and 2 Cl, in eV", "methods_and_checks": ["Plane-wave PAW DFT in VASP 6.6.1, as the difference of total energies with and without a core hole, corrected on a surface for the hole's periodic images. Each functional takes the same structure, which r²SCAN+rVV10 in our DFT code relaxed, mostly from a learned potential's proposal. Each element's binding energies are tied to one measured line, so the functionals' agreement on their size shows little, and it's their changes between members that test them. The runs have a frozen core, and on our test molecules r²SCAN's 2p shifts of Al, Si, P and S were on average 6 to 7% larger than all-electron PySCF's, by up to 0.6 eV, and some metals' were off by as large a share or more. A small shift whose initial- and final-state parts nearly cancel can be off by a larger one. A member with unlike atoms of an element gives the sort that its note names. Unless the quantity names an element, that atom can be of another element from one member to the next, as the one that binds comes first. Outside metals each face has its own zero, its vacuum level, so a change of binding energy between faces includes that of their potentials, and spectra wouldn't show it as it stands. Members can differ in their site and coverage, and their own records have the known errors."], "members": [{"member": "bare Co(0001)", "note": "2p3/2 of Al in CH3Al, bonded to C, and to 3 Co of the surface; counted from free AlMeCl2's Al bonded to C and 2 Cl; its sort is unchecked against measurements", "r²SCAN": -4.03, "RPBE": -4.08, "PBEsol": -3.75}, {"member": "bare Mo(110)", "note": "2p3/2 of Al in CH3Al, bonded to C, and to 4 Mo of the surface; counted from free AlMeCl2's Al bonded to C and 2 Cl; its sort is unchecked against measurements", "r²SCAN": -4.98, "RPBE": -4.88, "PBEsol": -4.56}, {"member": "bare Ru(0001)", "note": "2p3/2 of Al in CH3AlCl, bonded to C and Cl, and to 3 Ru of the surface; counted from free AlMeCl2's Al bonded to C and 2 Cl; its sort is unchecked against measurements", "r²SCAN": -4.07, "RPBE": -4.01, "PBEsol": -3.74}], "agreement": {"margin": 0.1, "all methods": {"on_each_member's_sign": {"agree": 3, "disagree": 0}, "on_each_pair's_order": {"agree": 2, "disagree": 0, "too_close_to_tell": 1}}, "RPBE against r²SCAN": {"on_each_member's_sign": {"agree": 3, "disagree": 0}, "on_each_pair's_order": {"agree": 2, "disagree": 0, "too_close_to_tell": 1}, "mean_difference": 0.0367, "mean_absolute_difference_as_percent_of_the_mean_size": 1.6, "mean_absolute_difference_in_changes_between_members_as_percent_of_their_mean_size": 15.8}, "PBEsol against r²SCAN": {"on_each_member's_sign": {"agree": 3, "disagree": 0}, "on_each_pair's_order": {"agree": 2, "disagree": 0, "too_close_to_tell": 1}, "mean_difference": 0.343, "mean_absolute_difference_as_percent_of_the_mean_size": 7.9, "mean_absolute_difference_in_changes_between_members_as_percent_of_their_mean_size": 14.7}}}, {"quantity": "Cl 2p3/2 binding energy from the Fermi level, in eV", "methods_and_checks": ["Plane-wave PAW DFT in VASP 6.6.1, as the difference of total energies with and without a core hole, corrected on a surface for the hole's periodic images. Each functional takes the same structure, which r²SCAN+rVV10 in our DFT code relaxed, mostly from a learned potential's proposal. Each element's binding energies are tied to one measured line, so the functionals' agreement on their size shows little, and it's their changes between members that test them. The runs have a frozen core, and on our test molecules r²SCAN's 2p shifts of Al, Si, P and S were on average 6 to 7% larger than all-electron PySCF's, by up to 0.6 eV, and some metals' were off by as large a share or more. A small shift whose initial- and final-state parts nearly cancel can be off by a larger one. A member with unlike atoms of an element gives the sort that its note names. Unless the quantity names an element, that atom can be of another element from one member to the next, as the one that binds comes first. Outside metals each face has its own zero, its vacuum level, so a change of binding energy between faces includes that of their potentials, and spectra wouldn't show it as it stands. Members can differ in their site and coverage, and their own records have the known errors."], "members": [{"member": "bare Co(0001)", "note": "2p3/2 of Cl, bonded to 3 Co of the surface; its sort is unchecked against measurements", "r²SCAN": 198.71, "RPBE": 198.76, "PBEsol": 198.77}, {"member": "bare Mo(110)", "note": "2p3/2 of Cl, bonded to 3 Mo of the surface; its sort is unchecked against measurements", "r²SCAN": 199.46, "RPBE": 199.5, "PBEsol": 199.54}, {"member": "bare Ru(0001)", "note": "2p3/2 of Cl, bonded to 3 Ru of the surface; its sort is unchecked against measurements", "r²SCAN": 198.83, "RPBE": 198.9, "PBEsol": 198.95}], "agreement": {"margin": 0.1, "all methods": {"on_each_member's_sign": {"agree": 3, "disagree": 0}, "on_each_pair's_order": {"agree": 3, "disagree": 0}}, "RPBE against r²SCAN": {"on_each_member's_sign": {"agree": 3, "disagree": 0}, "on_each_pair's_order": {"agree": 3, "disagree": 0}, "mean_difference": 0.0533, "mean_absolute_difference_as_percent_of_the_mean_size": 0.0, "mean_absolute_difference_in_changes_between_members_as_percent_of_their_mean_size": 4.0}, "PBEsol against r²SCAN": {"on_each_member's_sign": {"agree": 3, "disagree": 0}, "on_each_pair's_order": {"agree": 3, "disagree": 0}, "mean_difference": 0.0867, "mean_absolute_difference_as_percent_of_the_mean_size": 0.0, "mean_absolute_difference_in_changes_between_members_as_percent_of_their_mean_size": 8.0}}}, {"quantity": "shift from free AlMeCl2's Cl bonded to Al, in eV", "methods_and_checks": ["Plane-wave PAW DFT in VASP 6.6.1, as the difference of total energies with and without a core hole, corrected on a surface for the hole's periodic images. Each functional takes the same structure, which r²SCAN+rVV10 in our DFT code relaxed, mostly from a learned potential's proposal. Each element's binding energies are tied to one measured line, so the functionals' agreement on their size shows little, and it's their changes between members that test them. The runs have a frozen core, and on our test molecules r²SCAN's 2p shifts of Al, Si, P and S were on average 6 to 7% larger than all-electron PySCF's, by up to 0.6 eV, and some metals' were off by as large a share or more. A small shift whose initial- and final-state parts nearly cancel can be off by a larger one. A member with unlike atoms of an element gives the sort that its note names. Unless the quantity names an element, that atom can be of another element from one member to the next, as the one that binds comes first. Outside metals each face has its own zero, its vacuum level, so a change of binding energy between faces includes that of their potentials, and spectra wouldn't show it as it stands. Members can differ in their site and coverage, and their own records have the known errors."], "members": [{"member": "bare Co(0001)", "note": "2p3/2 of Cl, bonded to 3 Co of the surface; counted from free AlMeCl2's Cl bonded to Al; its sort is unchecked against measurements", "r²SCAN": -2.18, "RPBE": -2.28, "PBEsol": -2.03}, {"member": "bare Mo(110)", "note": "2p3/2 of Cl, bonded to 3 Mo of the surface; counted from free AlMeCl2's Cl bonded to Al; its sort is unchecked against measurements", "r²SCAN": -1.8, "RPBE": -1.87, "PBEsol": -1.63}, {"member": "bare Ru(0001)", "note": "2p3/2 of Cl, bonded to 3 Ru of the surface; counted from free AlMeCl2's Cl bonded to Al; its sort is unchecked against measurements", "r²SCAN": -2.02, "RPBE": -2.05, "PBEsol": -1.78}], "agreement": {"margin": 0.1, "all methods": {"on_each_member's_sign": {"agree": 3, "disagree": 0}, "on_each_pair's_order": {"agree": 3, "disagree": 0}}, "RPBE against r²SCAN": {"on_each_member's_sign": {"agree": 3, "disagree": 0}, "on_each_pair's_order": {"agree": 3, "disagree": 0}, "mean_difference": -0.0667, "mean_absolute_difference_as_percent_of_the_mean_size": 3.3, "mean_absolute_difference_in_changes_between_members_as_percent_of_their_mean_size": 18.4}, "PBEsol against r²SCAN": {"on_each_member's_sign": {"agree": 3, "disagree": 0}, "on_each_pair's_order": {"agree": 3, "disagree": 0}, "mean_difference": 0.187, "mean_absolute_difference_as_percent_of_the_mean_size": 9.3, "mean_absolute_difference_in_changes_between_members_as_percent_of_their_mean_size": 23.7}}}, {"quantity": "C 1s binding energy from the Fermi level, in eV", "methods_and_checks": ["Plane-wave PAW DFT in VASP 6.6.1, as the difference of total energies with and without a core hole, corrected on a surface for the hole's periodic images. Each functional takes the same structure, which r²SCAN+rVV10 in our DFT code relaxed, mostly from a learned potential's proposal. Each element's binding energies are tied to one measured line, so the functionals' agreement on their size shows little, and it's their changes between members that test them. The runs have a frozen core, and on our test molecules r²SCAN's 2p shifts of Al, Si, P and S were on average 6 to 7% larger than all-electron PySCF's, by up to 0.6 eV, and some metals' were off by as large a share or more. A small shift whose initial- and final-state parts nearly cancel can be off by a larger one. A member with unlike atoms of an element gives the sort that its note names. Unless the quantity names an element, that atom can be of another element from one member to the next, as the one that binds comes first. Outside metals each face has its own zero, its vacuum level, so a change of binding energy between faces includes that of their potentials, and spectra wouldn't show it as it stands. Members can differ in their site and coverage, and their own records have the known errors."], "members": [{"member": "bare Co(0001)", "note": "1s of C in CH3Al, bonded to 3 H and Al; its own record has a doubt; its sort is unchecked against measurements. With a hole in every cell the work function is under 2 eV, so the species probably draws too many electrons.", "r²SCAN": 283.49, "RPBE": 283.59, "PBEsol": 283.59}, {"member": "bare Mo(110)", "note": "1s of C in CH3Al, bonded to 3 H and Al; its own record has a doubt; its sort is unchecked against measurements", "r²SCAN": 283.36, "RPBE": 283.46, "PBEsol": 283.46}, {"member": "bare Ru(0001)", "note": "1s of C in CH3AlCl, bonded to 3 H and Al; its sort is unchecked against measurements", "r²SCAN": 282.95, "RPBE": 283.08, "PBEsol": 283.04}], "agreement": {"margin": 0.1, "all methods": {"on_each_member's_sign": {"agree": 3, "disagree": 0}, "on_each_pair's_order": {"agree": 3, "disagree": 0}}, "RPBE against r²SCAN": {"on_each_member's_sign": {"agree": 3, "disagree": 0}, "on_each_pair's_order": {"agree": 3, "disagree": 0}, "mean_difference": 0.11, "mean_absolute_difference_as_percent_of_the_mean_size": 0.0, "mean_absolute_difference_in_changes_between_members_as_percent_of_their_mean_size": 5.6}, "PBEsol against r²SCAN": {"on_each_member's_sign": {"agree": 3, "disagree": 0}, "on_each_pair's_order": {"agree": 3, "disagree": 0}, "mean_difference": 0.0967, "mean_absolute_difference_as_percent_of_the_mean_size": 0.0, "mean_absolute_difference_in_changes_between_members_as_percent_of_their_mean_size": 1.9}}}, {"quantity": "shift from free AlMeCl2's C bonded to 3 H and Al, in eV", "methods_and_checks": ["Plane-wave PAW DFT in VASP 6.6.1, as the difference of total energies with and without a core hole, corrected on a surface for the hole's periodic images. Each functional takes the same structure, which r²SCAN+rVV10 in our DFT code relaxed, mostly from a learned potential's proposal. Each element's binding energies are tied to one measured line, so the functionals' agreement on their size shows little, and it's their changes between members that test them. The runs have a frozen core, and on our test molecules r²SCAN's 2p shifts of Al, Si, P and S were on average 6 to 7% larger than all-electron PySCF's, by up to 0.6 eV, and some metals' were off by as large a share or more. A small shift whose initial- and final-state parts nearly cancel can be off by a larger one. A member with unlike atoms of an element gives the sort that its note names. Unless the quantity names an element, that atom can be of another element from one member to the next, as the one that binds comes first. Outside metals each face has its own zero, its vacuum level, so a change of binding energy between faces includes that of their potentials, and spectra wouldn't show it as it stands. Members can differ in their site and coverage, and their own records have the known errors."], "members": [{"member": "bare Co(0001)", "note": "1s of C in CH3Al, bonded to 3 H and Al; counted from free AlMeCl2's C bonded to 3 H and Al; its own record has a doubt; its sort is unchecked against measurements. With a hole in every cell the work function is under 2 eV, so the species probably draws too many electrons.", "r²SCAN": -1.87, "RPBE": -1.97, "PBEsol": -1.77}, {"member": "bare Mo(110)", "note": "1s of C in CH3Al, bonded to 3 H and Al; counted from free AlMeCl2's C bonded to 3 H and Al; its own record has a doubt; its sort is unchecked against measurements", "r²SCAN": -2.38, "RPBE": -2.44, "PBEsol": -2.26}, {"member": "bare Ru(0001)", "note": "1s of C in CH3AlCl, bonded to 3 H and Al; counted from free AlMeCl2's C bonded to 3 H and Al; its sort is unchecked against measurements", "r²SCAN": -2.37, "RPBE": -2.4, "PBEsol": -2.25}], "agreement": {"margin": 0.1, "all methods": {"on_each_member's_sign": {"agree": 3, "disagree": 0}, "on_each_pair's_order": {"agree": 2, "disagree": 0, "too_close_to_tell": 1}}, "RPBE against r²SCAN": {"on_each_member's_sign": {"agree": 3, "disagree": 0}, "on_each_pair's_order": {"agree": 2, "disagree": 0, "too_close_to_tell": 1}, "mean_difference": -0.0633, "mean_absolute_difference_as_percent_of_the_mean_size": 2.9, "mean_absolute_difference_in_changes_between_members_as_percent_of_their_mean_size": 13.7}, "PBEsol against r²SCAN": {"on_each_member's_sign": {"agree": 3, "disagree": 0}, "on_each_pair's_order": {"agree": 2, "disagree": 0, "too_close_to_tell": 1}, "mean_difference": 0.113, "mean_absolute_difference_as_percent_of_the_mean_size": 5.1, "mean_absolute_difference_in_changes_between_members_as_percent_of_their_mean_size": 3.9}}}, {"quantity": "shift from the substrate's own line, of a surface atom that the species has changed, in eV", "methods_and_checks": ["Plane-wave PAW DFT in VASP 6.6.1, as the difference of total energies with and without a core hole, corrected on a surface for the hole's periodic images. Each functional takes the same structure, which r²SCAN+rVV10 in our DFT code relaxed, mostly from a learned potential's proposal. Each element's binding energies are tied to one measured line, so the functionals' agreement on their size shows little, and it's their changes between members that test them. The runs have a frozen core, and on our test molecules r²SCAN's 2p shifts of Al, Si, P and S were on average 6 to 7% larger than all-electron PySCF's, by up to 0.6 eV, and some metals' were off by as large a share or more. A small shift whose initial- and final-state parts nearly cancel can be off by a larger one. A member with unlike atoms of an element gives the sort that its note names. Unless the quantity names an element, that atom can be of another element from one member to the next, as the one that binds comes first. Outside metals each face has its own zero, its vacuum level, so a change of binding energy between faces includes that of their potentials, and spectra wouldn't show it as it stands. Members can differ in their site and coverage, and their own records have the known errors."], "members": [{"member": "bare Co(0001)", "note": "2p3/2 of surface Co bonded to 9 Co, and to Cl of the species; its own record has a doubt; its sort is unchecked against measurements", "r²SCAN": -0.12, "RPBE": -0.21, "PBEsol": -0.22}, {"member": "bare Mo(110)", "note": "3d5/2 of surface Mo bonded to 10 Mo, and to Cl of the species; its sort is unchecked against measurements", "r²SCAN": -0.15, "RPBE": -0.17, "PBEsol": -0.17}, {"member": "bare Ru(0001)", "note": "3d5/2 of surface Ru bonded to 9 Ru, and to Cl and Al of the species; its sort is unchecked against measurements", "r²SCAN": -0.2, "RPBE": -0.19, "PBEsol": -0.17}], "agreement": {"margin": 0.1, "all methods": {"on_each_member's_sign": {"agree": 3, "disagree": 0}, "on_each_pair's_order": {"agree": 0, "disagree": 0, "too_close_to_tell": 3}}, "RPBE against r²SCAN": {"on_each_member's_sign": {"agree": 3, "disagree": 0}, "on_each_pair's_order": {"agree": 0, "disagree": 0, "too_close_to_tell": 3}, "mean_difference": -0.0333, "mean_absolute_difference_as_percent_of_the_mean_size": 25.5, "mean_absolute_difference_in_changes_between_members_as_percent_of_their_mean_size": null}, "PBEsol against r²SCAN": {"on_each_member's_sign": {"agree": 3, "disagree": 0}, "on_each_pair's_order": {"agree": 0, "disagree": 0, "too_close_to_tell": 3}, "mean_difference": -0.03, "mean_absolute_difference_as_percent_of_the_mean_size": 31.9, "mean_absolute_difference_in_changes_between_members_as_percent_of_their_mean_size": null}}}]}